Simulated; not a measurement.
{"material": "amorphous SiO₂/largely crystalline HfO₂ with an oxide layer of 50% Sr and 50% Y", "family": "dipole layers between amorphous silica and largely crystalline hafnia", "design": {"dopant": "Sr", "codopant": "Y", "share": 50}, "added_cations_1e14_per_cm2": {"Sr": 3.63, "Y": 3.63}, "method": "Learned potentials made this structure. NEP89 quenched the two films, and PET-MAD relaxed them, and then, with every mass set to 25 u, melted the middle of the stack at 5000 K, held it at 3200 K for 4.5 ps, cooled it to 1400 K in 9 ps and then to 100 K, and relaxed it. r²SCAN at 500 eV (PAW, Γ point, dipole correction) then relaxed it for up to 12 steps, towards 0.12 eV/Å. Atoms tagged 0 stayed where the potentials put them, and those tagged 2 moved as one body. The undoped stacks' and crystalline oxides' values were calculated beforehand in the DFT code, with the same PAW files. A threshold shift is the vacuum step of a blank, which is the same stack with a layer of HfO₂, less this stack's.", "check_against_measurements": "This method missed its check: for six elements, differences between mean shifts were 0.32 V off, where 0.25 was allowed and predicting no change gives 0.44. That supports a large change's direction, and not its size. The other quantities are unchecked. Measured with Sr alone, in other stacks: the most negative of five caps of unknown dose (Kirsch et al., Applied Physics Letters, 2008), whose shifts were 0.25 to 0.6 V in size (Sivasubramani et al., VLSI Symposium 2007). Measured with Y alone, in other stacks: −0.14 V for 0.1 nm of its oxide, and −0.22 V for 0.7 nm (Zheng et al., IEEE Transactions on Electron Devices, 2022).", "limits": "There is no silicon channel, gate metal or fixed charge, and the layer was put at the interface by hand. The potentials have no explicit long-range electrostatics. PET-MAD's energies favour large dipoles more than r²SCAN's do, so it probably exaggerates differences between layers. The slab's free faces can set its gap. The melt's height is fixed by an assumed volume for each oxide, which the added thickness mostly repeats.", "note": "This is one small glass. Its step scatters from glass to glass by 0.6 to 1.2 V, depending on the layer, so only the mean of many is a prediction. A state's shares are as the DFT code divides it among the atoms, and another division would give other shares.", "zero_of_the_shifts": "The blank only adds HfO₂ to HfO₂, which should shift nothing, yet its vacuum step lies 0.26 ± 0.05 V from that of the stack with no layer, for an unknown cause. So the zero of these shifts is unsure by about that much, and those from the blank were mostly more negative than the measured ones.", "threshold_shift_of_all_cells_V": {"mean": -0.611, "standard_error": 0.078, "cells": 128, "mean_from_the_stack_with_no_layer": -0.346}, "r2SCAN": {"vacuum_step_hafnia_less_silica_eV": -1.598, "slab_gap_eV": 3.796, "highest_filled_state_shares": {"O": 0.95, "Si": 0.04, "Hf": 0.0, "Y": 0.0, "Sr": 0.01}, "lowest_empty_state_shares": {"O": 0.44, "Si": 0.0, "Hf": 0.52, "Y": 0.01, "Sr": 0.02}, "threshold_shift_V": 0.571, "largest_force_left_eV_per_angstrom": 0.089, "dopants": {"Sr": {"effective_coordination_number": 5.21, "oxygen_bond_angstrom": 2.526, "share_of_its_oxygens_on_Si": 0.44, "share_of_its_oxygens_on_Hf": 0.67}, "Y": {"effective_coordination_number": 5.84, "oxygen_bond_angstrom": 2.338, "share_of_its_oxygens_on_Si": 0.53, "share_of_its_oxygens_on_Hf": 0.47}}, "Si_O_Si_bridges": 42, "oxygens_on_one_Si": 13, "O_O_bonds": 0}, "structure_from_the_learned_potentials": {"cell_angstrom": [10.5, 10.5, 29.0], "elements": "O Si O Si O O O O O O Si O Si O O O O Si O Si O O O Si O O Si O O O O Si Si Si O O Si O Si O O O O O O O Si Si Si O Si O Si Si O Si O O O O Si O Si Si O O O O O O Si O O Hf O O O O O O O Hf O O Hf O O Hf Hf Hf Hf O O O O O Hf O O O O O Hf O Hf Hf Hf O Hf O Hf Hf O O O Hf O Hf Hf O O O O Hf O O O O O O Hf O O Hf O O Hf O O Hf Hf O O O O Y Y O Sr O Y Sr O Sr O O Sr O Y O O O", "tags": "100011000101101101011011100110011111000111001110001001111000010000000100112112122211122211122211212112212121122112112112212212222112221121122211111111111111111111", "positions_angstrom": [[2.38, 3.769, 14.815], [8.499, 0.38, 6.488], [6.005, 5.307, 8.08], [9.253, 5.872, 7.023], [0.558, 2.158, 12.939], [7.094, 3.478, 9.896], [2.183, 1.842, 8.269], [8.112, 10.235, 7.931], [0.698, 2.908, 6.348], [6.221, 9.018, 9.367], [9.8, 2.844, 7.195], [1.034, 3.048, 10.477], [0.962, 1.823, 9.408], [5.594, 0.103, 7.462], [3.574, 4.05, 12.492], [7.562, 7.335, 10.613], [1.512, 9.627, 7.937], [6.405, 8.504, 10.868], [10.091, 1.973, 8.532], [9.099, 7.489, 9.843], [4.521, 4.14, 9.981], [7.318, 10.379, 5.476], [6.55, 1.053, 9.692], [4.427, 4.941, 11.414], [8.853, 1.116, 10.774], [7.854, 5.862, 6.191], [1.434, 7.113, 6.174], [10.023, 9.649, 12.399], [2.89, 8.42, 9.856], [1.994, 0.681, 5.908], [9.397, 4.352, 7.562], [3.462, 0.709, 16.21], [9.852, 10.321, 10.908], [2.393, 4.598, 13.443], [10.027, 7.828, 17.989], [6.974, 9.613, 11.925], [5.011, 2.874, 6.273], [5.503, 6.865, 5.973], [4.252, 7.87, 5.981], [9.926, 6.635, 10.928], [2.386, 8.368, 12.329], [0.802, 0.464, 10.349], [9.069, 6.907, 8.286], [4.816, 9.271, 5.265], [9.466, 9.07, 9.904], [3.356, 6.161, 11.146], [7.458, 2.009, 10.641], [2.5, 8.381, 8.329], [2.096, 2.129, 6.664], [8.59, 2.023, 6.466], [3.413, 7.775, 11.251], [5.71, 4.23, 5.692], [5.738, 3.947, 8.956], [0.23, 3.333, 11.905], [9.181, 3.724, 11.76], [6.117, 0.437, 12.623], [0.96, 4.712, 12.613], [1.685, 7.072, 7.793], [0.053, 6.23, 6.055], [9.991, 10.393, 6.182], [1.025, 9.971, 6.407], [5.87, 5.32, 11.961], [6.66, 10.376, 8.643], [6.28, 5.552, 6.479], [3.852, 8.416, 7.447], [5.303, 1.534, 5.391], [3.381, 3.003, 6.239], [5.571, 2.79, 7.818], [1.128, 8.597, 5.579], [4.374, 2.066, 16.18], [5.718, 0.02, 5.838], [2.946, 6.941, 5.488], [10.003, 10.487, 18.011], [8.411, 9.269, 17.858], [6.446, 9.185, 21.915], [6.557, 4.862, 18.108], [4.864, 7.409, 19.015], [6.444, 3.938, 21.917], [8.757, 4.268, 15.835], [8.197, 3.612, 23.728], [8.196, 8.864, 23.728], [4.694, 5.053, 22.21], [4.647, 10.082, 15.924], [1.249, 0.074, 20.088], [9.588, 6.677, 19.592], [9.945, 9.186, 21.912], [1.203, 1.17, 23.675], [8.195, 10.301, 22.202], [2.703, 5.565, 16.035], [2.966, 1.166, 19.61], [8.256, 3.686, 17.653], [9.948, 1.212, 21.721], [4.697, 1.17, 23.674], [2.942, 3.939, 21.917], [6.766, 0.23, 14.117], [8.253, 10.421, 20.016], [4.697, 10.3, 22.203], [10.114, 2.697, 17.812], [1.193, 3.61, 23.735], [2.987, 4.535, 18.08], [6.54, 10.328, 17.933], [6.446, 6.462, 21.726], [2.945, 7.716, 23.307], [8.176, 5.315, 20.209], [2.945, 2.463, 23.302], [4.993, 3.631, 17.404], [9.946, 2.466, 23.303], [4.566, 0.35, 12.508], [10.002, 1.263, 19.475], [1.191, 8.863, 23.729], [1.195, 5.051, 22.21], [0.914, 4.187, 18.401], [8.779, 6.814, 13.629], [2.948, 1.216, 21.715], [7.795, 7.688, 19.23], [3.221, 6.279, 19.327], [4.691, 3.61, 23.731], [6.407, 6.227, 19.647], [6.423, 0.72, 16.053], [9.948, 3.935, 21.916], [8.188, 1.173, 23.672], [1.155, 5.698, 19.828], [1.202, 6.423, 23.679], [1.194, 10.302, 22.202], [2.757, 7.117, 17.397], [2.95, 6.466, 21.723], [2.944, 9.191, 21.92], [9.945, 6.462, 21.725], [8.197, 6.422, 23.681], [9.559, 5.235, 18.228], [6.431, 1.067, 19.586], [6.444, 1.213, 21.716], [4.697, 8.86, 23.728], [6.446, 7.714, 23.307], [1.426, 2.59, 19.552], [4.81, 2.358, 19.021], [9.946, 7.718, 23.304], [4.665, 5.14, 20.116], [2.897, 0.453, 17.735], [6.443, 2.465, 23.3], [8.197, 5.052, 22.208], [4.696, 6.42, 23.685], [4.651, 5.23, 16.182], [4.665, 0.056, 20.143], [2.157, 0.58, 15.287], [9.408, 6.387, 15.997], [8.586, 9.097, 14.231], [8.313, 10.461, 16.052], [0.26, 2.593, 15.277], [6.761, 1.864, 12.097], [0.552, 7.265, 12.883], [5.278, 7.812, 16.699], [0.074, 8.12, 14.954], [2.251, 0.353, 12.772], [6.724, 2.564, 16.819], [0.859, 4.992, 16.527], [1.266, 9.172, 16.916], [7.788, 7.942, 16.297], [8.013, 5.509, 12.022], [2.439, 6.152, 14.067], [4.999, 8.048, 11.468], [8.044, 2.341, 19.281]]}, "structure_after_r2SCAN": {"cell_angstrom": [10.5, 10.5, 29.0], "elements": "O Si O Si O O O O O O Si O Si O O O O Si O Si O O O Si O O Si O O O O Si Si Si O O Si O Si O O O O O O O Si Si Si O Si O Si Si O Si O O O O Si O Si Si O O O O O O Si O O Hf O O O O O O O Hf O O Hf O O Hf Hf Hf Hf O O O O O Hf O O O O O Hf O Hf Hf Hf O Hf O Hf Hf O O O Hf O Hf Hf O O O O Hf O O O O O O Hf O O Hf O O Hf O O Hf Hf O O O O Y Y O Sr O Y Sr O Sr O O Sr O Y O O O", "tags": "100011000101101101011011100110011111000111001110001001111000010000000100112112122211122211122211212112212121122112112112212212222112221121122211111111111111111111", "positions_angstrom": [[2.216, 3.535, 14.632], [8.499, 0.38, 6.488], [6.005, 5.307, 8.08], [9.253, 5.872, 7.023], [0.301, 1.868, 12.831], [7.056, 3.544, 9.918], [2.183, 1.842, 8.269], [8.112, 10.235, 7.931], [0.698, 2.908, 6.348], [6.174, 9.017, 9.342], [9.8, 2.844, 7.195], [0.997, 2.892, 10.484], [0.959, 1.716, 9.37], [5.594, 0.103, 7.462], [3.336, 3.925, 12.302], [7.497, 7.238, 10.545], [1.512, 9.627, 7.937], [6.372, 8.43, 10.806], [10.091, 1.973, 8.532], [9.058, 7.398, 9.838], [4.456, 4.118, 9.904], [7.318, 10.379, 5.476], [6.716, 1.095, 9.672], [4.286, 4.858, 11.35], [8.918, 0.97, 10.768], [7.854, 5.862, 6.191], [1.434, 7.113, 6.174], [10.045, 9.448, 12.323], [2.878, 8.42, 9.863], [1.994, 0.681, 5.908], [9.397, 4.352, 7.562], [3.34, 0.505, 15.985], [9.88, 10.187, 10.865], [2.135, 4.383, 13.274], [9.912, 7.673, 17.803], [7.002, 9.521, 11.841], [5.011, 2.874, 6.273], [5.503, 6.865, 5.973], [4.252, 7.87, 5.981], [9.842, 6.484, 10.896], [2.392, 8.295, 12.348], [0.826, 0.325, 10.272], [9.069, 6.907, 8.286], [4.816, 9.271, 5.265], [9.46, 8.958, 9.865], [3.268, 6.12, 11.085], [7.647, 2.082, 10.676], [2.5, 8.381, 8.329], [2.096, 2.129, 6.664], [8.59, 2.023, 6.466], [3.391, 7.723, 11.236], [5.71, 4.23, 5.692], [5.738, 3.947, 8.956], [0.024, 3.047, 11.802], [8.94, 3.352, 11.47], [6.115, 0.384, 12.443], [0.642, 4.429, 12.548], [1.685, 7.072, 7.793], [0.053, 6.23, 6.055], [9.991, 10.393, 6.182], [1.025, 9.971, 6.407], [5.71, 5.212, 11.978], [6.66, 10.376, 8.643], [6.28, 5.552, 6.479], [3.852, 8.416, 7.447], [5.303, 1.534, 5.391], [3.381, 3.003, 6.239], [5.571, 2.79, 7.818], [1.128, 8.597, 5.579], [4.268, 1.854, 15.947], [5.718, 0.02, 5.838], [2.946, 6.941, 5.488], [9.902, 10.327, 17.764], [8.303, 9.101, 17.661], [6.325, 8.99, 21.666], [6.417, 4.698, 17.848], [4.742, 7.202, 18.735], [6.322, 3.744, 21.667], [8.615, 4.048, 15.634], [8.075, 3.418, 23.478], [8.075, 8.669, 23.479], [4.573, 4.858, 21.961], [4.508, 9.868, 15.723], [1.137, -0.127, 19.844], [9.46, 6.491, 19.361], [9.823, 8.992, 21.662], [1.081, 0.975, 23.426], [8.073, 10.107, 21.953], [2.554, 5.358, 15.826], [2.851, 0.989, 19.372], [8.119, 3.509, 17.463], [9.827, 1.017, 21.472], [4.575, 0.975, 23.425], [2.821, 3.745, 21.668], [6.608, 0.086, 13.973], [8.144, 10.218, 19.761], [4.575, 10.106, 21.954], [9.974, 2.525, 17.625], [1.072, 3.416, 23.486], [2.863, 4.337, 17.834], [6.412, 10.126, 17.727], [6.324, 6.268, 21.476], [2.823, 7.522, 23.057], [8.043, 5.11, 19.956], [2.823, 2.269, 23.053], [4.866, 3.449, 17.16], [9.824, 2.271, 23.054], [4.584, 0.301, 12.166], [9.893, 1.076, 19.239], [1.069, 8.669, 23.48], [1.074, 4.856, 21.96], [0.782, 4.011, 18.178], [8.614, 6.611, 13.495], [2.826, 1.022, 21.465], [7.667, 7.496, 18.995], [3.105, 6.089, 19.09], [4.57, 3.416, 23.481], [6.285, 6.045, 19.399], [6.272, 0.538, 15.883], [9.827, 3.741, 21.667], [8.067, 0.979, 23.423], [1.033, 5.506, 19.6], [1.08, 6.228, 23.429], [1.072, 10.108, 21.952], [2.611, 6.913, 17.158], [2.828, 6.272, 21.473], [2.822, 8.996, 21.671], [9.823, 6.267, 21.476], [8.076, 6.227, 23.431], [9.429, 5.07, 17.988], [6.297, 0.884, 19.344], [6.322, 1.018, 21.467], [4.575, 8.665, 23.479], [6.325, 7.519, 23.058], [1.315, 2.404, 19.316], [4.672, 2.171, 18.783], [9.824, 7.524, 23.055], [4.544, 4.95, 19.865], [2.751, 0.285, 17.499], [6.322, 2.27, 23.051], [8.076, 4.857, 21.958], [4.574, 6.225, 23.435], [4.513, 5.026, 15.921], [4.54, -0.135, 19.898], [2.048, 0.386, 15.046], [9.262, 6.176, 15.77], [8.427, 8.908, 14.083], [8.186, 10.279, 15.863], [0.098, 2.317, 15.147], [6.842, 1.81, 12.08], [0.47, 7.226, 12.78], [5.182, 7.565, 16.398], [-0.086, 7.949, 14.803], [2.28, 0.298, 12.572], [6.598, 2.372, 16.64], [0.71, 4.789, 16.311], [1.158, 8.966, 16.709], [7.663, 7.763, 16.082], [7.858, 5.324, 11.891], [2.182, 5.939, 13.874], [4.989, 7.947, 11.44], [7.912, 2.153, 19.079]]}, "run_times": ["melt and quench of 2 cells with the learned potential PET-MAD, 64 runs (162 atoms): 1,998 to 7,492 s each on 4 vCPUs (AMD EPYC, Intel Xeon).", "r²SCAN relaxation, 128 runs (162 atoms): 122 to 1,138 s each on 16 vCPUs (AMD EPYC, Intel Xeon).", "HSE06 single point, 4 runs (162 atoms): 464 to 1,174 s each on 16 vCPUs (AMD EPYC, Intel Xeon)."]}